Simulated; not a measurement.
{"formula": "CaBiCoO5", "space_group": "P2_1/c", "property": "effective masses", "method": {"name": "r²SCAN+U without spin–orbit coupling or phonons, as the bare bands' conductivity masses, averaged over each edge's carriers at 300 K", "program": "The DFT code and BoltzTraP2 26.3.1"}, "notes": ["A carrier's mass is the harmonic mean over directions.", "The distance to the next band is the least at one k-point, among the states within 0.1 eV of the edge.", "Spin–orbit coupling on its heavy atoms can change the masses markedly.", "The moments are held in their order, which a real crystal may have lost at 300 K. Another order, even of nearly the same energy, can halve or double a heavy mass.", "These masses can depend strongly on the U, and with the same U two codes differed by a quarter in one of our tests. Real carriers in such a crystal may hop as small polarons, which are left out.", "Coordinates of k are in the reciprocal axes of the conventional cell.", "The remaining notes are on the crystal's structure and ground state.", "In our tests on oxides, the gap in r²SCAN with a U missed measured ones by 0.5 eV on average, and was about as often too wide as too narrow.", "r²SCAN+U can choose the wrong magnetic order, or give one to a crystal that really has none."], "caution": "Some of these results are doubtful; see the notes after them.", "structure": {"cell": {"a": 5.816, "b": 10.404, "c": 8.397, "beta": 106.98}, "sites": [["Ca", "4e", 0.0304, 0.0987, 0.1808], ["Bi", "4e", 0.4901, 0.1017, 0.8465], ["Co", "4e", 0.3847, 0.6176, 0.0561], ["O", "4e", 0.2197, 0.7219, 0.5252], ["O", "4e", 0.2412, 0.5249, 0.1897], ["O", "4e", 0.2826, 0.044, 0.0129], ["O", "4e", 0.3434, 0.556, 0.845], ["O", "4e", 0.3393, 0.2173, 0.3257]], "relaxed_in": "r²SCAN+U (U = 2.3 eV on Co)", "starting_structure": "a calculated one from the Materials Project"}, "values": {"electron_mass_mₑ": 1.4, "electron_masses_by_direction_mₑ": {"at 6° from [101]": 1.1, "along b": 1.5, "at 15° from [10−1]": 1.7}, "electron_density_of_states_mass_mₑ": 1.2, "effective_density_of_conduction_states_at_300_K_per_cm3": 3.2e+19, "conduction_bottom_at": "Γ", "distance_to_the_next_conduction_band_of_its_spin_eV": 0.16, "hole_mass_mₑ": 13, "hole_masses_by_direction_mₑ": {"along b": 8.9, "at 9° from c": 10, "at 9° from the normal to the bc plane": 37}, "hole_density_of_states_mass_mₑ": 11, "effective_density_of_valence_states_at_300_K_per_cm3": 9.3e+20, "valence_top_at": "near k = (0.12, 0.14, −0.45)", "distance_to_the_next_valence_band_of_its_spin_eV": 0.16}, "ground_state": {"method": "r²SCAN+U", "program": "dft", "energy_above_hull_meV_per_atom": 113, "magnetic_order": "antiferromagnetic", "kind_of_order_is_decided_in_this_method": false}, "notes_on_the_results": {"notes": ["The valence band comes within 0.02 eV of its top at a point near k = (0.11, 0.17, −0.44) too.", "The gap of these bands, 1.47 eV, is well under HSE06's, 2.53, but HSE06 can overstate the gaps of such compounds, so either may be the nearer."], "on_the_method": {"known_error": "We have no test on magnets or on bands as narrow as its holes', whose masses depend strongly on the functional and the U, and whose real carriers often hop as small polarons."}}, "run_times": {"this_property": ["r²SCAN+U single point with band energies, 6 runs (32 atoms, 90 k-points, spin-polarised): from 45 s (bands at 1 k-point) to 3.5 min (bands at 320 k-points) on 16 vCPUs (AMD EPYC), summing to 12 min.", "BoltzTraP2, band interpolation and Boltzmann transport (32 atoms, 14 bands, 429 irreducible k-points): 6 s on 4 vCPUs (AMD EPYC).", "Together these used 3.3 vCPU-hours."]}}